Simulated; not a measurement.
{"formula": "InAlP2", "space_group": "P-4m2", "property": "a dopant's or impurity's charge states, levels and formation energy", "of": {"defect": "W on Al's site"}, "series": ["Guests on Al's site in InAlP2 (P-4m2)", "W on Al's site in different crystals"], "results": {"r²SCAN": {"method": {"name": "r²SCAN supercell at one k-point, searched from several starting structures in PBEsol, corrected for its size, and set against HSE06's band edges, with the energies of the states that are stable or nearly so from a larger supercell of 96 atoms", "program": "VASP 6.6.1 for the supercells and the alignment of the band edges, and our DFT code for the host's permittivities, gap in HSE06 and competing phases, with our own scripts for the search, the relaxations and the size correction", "known_error": "As it's run here, against 33 measured levels of 4d and 5d metals on a site (21 in Si or Ge), this method was 0.18 eV off on average, or 14% of the gap (35% at worst), and mostly too high, where guessing mid-gap is 26% off. Any that it didn't find in the gap (5) count as at its edge. That passed our mark. The tests of the method as it's run here weren't blind: the calculation, and our rules for which values count, were refined after results on those cases had been seen, though nothing was fitted to them. Formation energies were checked only for 8 interstitial 3d metals in Si, and were 0.43 eV (16%) from measured ones on average, and mostly too low.", "formation_energies": "They are VASP's, all lowered by 0.08 eV, which is our DFT code's difference from it on single points at a charge of +1, each with its own elements. That is because VASP's PAW files here are lighter."}, "values": {"host_band_gap_in_HSE06_eV": 2.27, "stable_charges": [2, 1, 0, -1], "transition_levels": [{"charges": "+2/+1", "above_valence_band_eV": 0.21, "below_conduction_band_eV": 2.06}, {"charges": "+1/0", "above_valence_band_eV": 1.33, "below_conduction_band_eV": 0.94}, {"charges": "0/-1", "above_valence_band_eV": 1.81, "below_conduction_band_eV": 0.46}], "formation_energy_with_fermi_level_at_valence_band_top_eV": {"+2": 1.38, "+1": 1.58, "0": 2.91, "-1": 4.72, "-2": 7.44}, "formation_energy_with_fermi_level_in_mid_gap_eV": 2.72, "growth_for_these_energies": {"favours_the_defect": "most", "chemical_potentials_from_elements_at_0_K_eV": {"W": -0.09, "Al": -0.74}, "in_equilibrium_with": ["the phases into which the crystal would decompose, in its place", "solid WP (structure by analogy)", "solid AlP from the Materials Project"]}, "unpaired_electrons": {"+2": 1, "+1": 2, "0": null, "-1": 0}, "capture_of_a_carrier": {"charge_before": 0, "captures": "hole", "zero_phonon_line_eV": 1.33, "relaxation_energy_eV": 0.09, "mean_phonon_energy_meV": null, "huang_rhys_factor": null, "classical_barrier_to_nonradiative_capture_eV": null, "emission_peak_if_radiative_eV": 1.24, "emission_width_at_300_K_eV": 0.16}}, "bader_charges": {"method": "Bader's partition of r²SCAN's density in our DFT code, on VASP's structures and spins, in units of e. They are usually much smaller than formal charges.", "by_the_cell's_charge": {"+2": {"guest": 1.24, "atom_that_it_replaces": 2.2, "nearest_neighbours": [{"element": "P", "count": 4, "mean_charge": -1.17, "in_the_perfect_crystal": -1.59}]}, "+1": {"guest": 1.17, "atom_that_it_replaces": 2.2, "nearest_neighbours": [{"element": "P", "count": 4, "mean_charge": -1.22, "in_the_perfect_crystal": -1.59}]}, "0": {"guest": 1.03, "atom_that_it_replaces": 2.2, "nearest_neighbours": [{"element": "P", "count": 4, "mean_charge": -1.26, "in_the_perfect_crystal": -1.59}]}, "−1": {"guest": 0.9, "atom_that_it_replaces": 2.2, "nearest_neighbours": [{"element": "P", "count": 4, "mean_charge": -1.27, "in_the_perfect_crystal": -1.59}]}}}, "second_code": {"method": "Our DFT code repeated the stable states in r²SCAN as single points on VASP's structures and spins, with its own PAW files and its own energies of the elements. It then searched each for a lower electronic state, with the spin free and the atoms held. The structures, the band edges, any change in a larger supercell and any hydrogen-like estimate are taken from the first calculation, so those aren't checked.", "levels_above_valence_band": {"(+2/+1)": {"VASP_eV": 0.21, "dft_eV": 0.21, "difference_as_percent_of_the_gap": 0.4}, "(+1/0)": {"VASP_eV": 1.33, "dft_eV": 1.34, "difference_as_percent_of_the_gap": 0.5}, "(0/−1)": {"VASP_eV": 1.81, "dft_eV": 1.81, "difference_as_percent_of_the_gap": 0.2}}, "formation_energy_from_the_elements_in_mid_gap": {"VASP_eV": 3.45, "dft_eV": 3.37, "difference_as_percent": -2.4}, "search_by_charge": {"+2": "It found no state more than 0.05 eV lower.", "+1": "It found no state more than 0.05 eV lower.", "0": "It found no state more than 0.05 eV lower.", "−1": "It found no state more than 0.05 eV lower."}}, "g0w0": {"method": "Our DFT code ran G₀W₀ from r²SCAN, without spin–orbit coupling, on the host's own cell, with a k-mesh of 4×4×3, and on the defect's closed shells, with the supercell's 48 sites and one k-point. A closed shell's quasiparticle gives the level with the atoms held, and our own code corrects that for the cell's size, taking its charge as a point. VASP's energy of the relaxation that follows is added where an electron leaves, and subtracted where one arrives. A level that takes several electrons at once is the mean of its steps. These levels weren't converged in the cell's size or checked against measurements, and a d or f level can depend strongly on the functional from which G₀W₀ starts.", "host's_gap_eV": 2.49, "levels": {"(0/−1)": {"r²SCAN's_level_as_percent_of_HSE06's_gap": 80, "G₀W₀'s_level_above_its_valence_band_eV": 2.0, "as_percent_of_its_gap": 80, "steps": [{"from_charge": -1, "to_charge": 0, "G₀W₀'s_level_with_the_atoms_held_eV": 1.98, "r²SCAN's_relaxation_energy_eV": 0.09, "change_in_a_larger_supercell_eV": -0.07}]}}}}, "HSE06": {"method": {"name": "HSE06 supercell at one k-point, with the atoms relaxed from where r²SCAN left them after a search in PBEsol, and corrected for its size, with r²SCAN's changes of energy in a larger supercell of 96 atoms", "program": "Our DFT code, after the semilocal runs in VASP 6.6.1, with our own scripts for the search, the relaxations and the size correction", "known_error": "As it's run here, against 33 measured levels of 4d and 5d metals on a site (21 in Si or Ge), this method was 0.12 eV off on average, or 10% of the gap (32% at worst), and mostly too high, where guessing mid-gap is 26% off. Any that it didn't find in the gap (6) count as at its edge. That passed our mark. The tests of the method as it's run here weren't blind: the calculation, and our rules for which values count, were refined after results on those cases had been seen, though nothing was fitted to them."}, "values": {"host_band_gap_eV": 2.27, "stable_charges": [2, 1, 0, -1], "transition_levels": [{"charges": "+2/+1", "above_valence_band_eV": 0.1, "below_conduction_band_eV": 2.17}, {"charges": "+1/0", "above_valence_band_eV": 1.28, "below_conduction_band_eV": 0.99}, {"charges": "0/-1", "above_valence_band_eV": 1.84, "below_conduction_band_eV": 0.43}], "capture_of_a_carrier": {"charge_before": 0, "captures": "hole", "zero_phonon_line_eV": 1.28, "relaxation_energy_eV": 0.11, "mean_phonon_energy_meV": null, "huang_rhys_factor": null, "classical_barrier_to_nonradiative_capture_eV": null, "emission_peak_if_radiative_eV": 1.17, "emission_width_at_300_K_eV": 0.18}}}, "DD-RSH-CAM": {"method": {"name": "DD-RSH-CAM supercell at one k-point, with the atoms relaxed from where r²SCAN left them after a search in PBEsol, and corrected for its size, with r²SCAN's changes of energy in a larger supercell of 96 atoms", "program": "Our DFT code, after the semilocal runs in VASP 6.6.1, with our own scripts for the search, the relaxations and the size correction", "known_error": "As it's run here, against 31 measured levels of 4d and 5d metals on a site (21 in Si or Ge), this method was 0.17 eV off on average, or 13% of the gap (32% at worst), and mostly too high, where guessing mid-gap is 25% off. Any that it didn't find in the gap (6) count as at its edge. That passed our mark. It gave no value for 2 more. The tests of the method as it's run here weren't blind: the calculation, and our rules for which values count, were refined after results on those cases had been seen, though nothing was fitted to them."}, "values": {"host_band_gap_eV": 2.38, "stable_charges": [2, 1, 0, -1], "transition_levels": [{"charges": "+2/+1", "above_valence_band_eV": 0.12, "below_conduction_band_eV": 2.26}, {"charges": "+1/0", "above_valence_band_eV": 1.38, "below_conduction_band_eV": 1.0}, {"charges": "0/-1", "above_valence_band_eV": 1.92, "below_conduction_band_eV": 0.46}], "capture_of_a_carrier": {"charge_before": 0, "captures": "hole", "zero_phonon_line_eV": 1.38, "relaxation_energy_eV": 0.11, "mean_phonon_energy_meV": null, "huang_rhys_factor": null, "classical_barrier_to_nonradiative_capture_eV": null, "emission_peak_if_radiative_eV": 1.26, "emission_width_at_300_K_eV": 0.18}}}}, "formation_energy_from_the_elements_in_mid_gap": {"about": "The guest comes from its element at 0 K, and any atom that it replaces returns to its own, so no compound limits their chemical potentials. The Fermi level is in the middle of HSE06's gap, and each method has its own lowest charge there. The elements have r²SCAN's structures and magnetic orders in each method, but for weak moments and moves worth under 0.05 eV, and any change that r²SCAN found in a larger supercell is added in each. Unless it's noted otherwise, the r²SCAN and rev-vdW-DF2 values are VASP's, shifted by our DFT code's difference from it on single points in r²SCAN. The HSE06 value comes from the same code and supercells as its levels, with no dispersion forces. The rev-vdW-DF2 value comes from single points in VASP on r²SCAN's structures and spins, at each charge within 0.5 eV of the lowest in r²SCAN. HSE06's and rev-vdW-DF2's formation energies haven't been checked against measurements. HSE06's value rests on elemental W, and a hybrid is poorly suited to a metal with partly filled d bands.", "r²SCAN": {"program": "VASP, shifted towards our DFT code", "charge": 1, "energy_eV": 3.37}, "HSE06": {"program": "our DFT code", "charge": 1, "energy_eV": 3.58, "by_charge_with_fermi_level_at_valence_band_top_eV": {"+2": 2.35, "+1": 2.44, "0": 3.72, "−1": 5.56}}, "rev-vdW-DF2": {"program": "VASP, shifted towards our DFT code", "charge": 1, "energy_eV": 3.59}, "agreement": {"on_the_sign": "they agree", "spread_eV": 0.22, "spread_as_percent_of_the_mean_size": 6}}, "explaining_quantities": {"about": "These are for the first supercell, and the charges that came out stable, except those whose energy is only an estimate. Each functional relaxes from the last one's structure, and stops once it's predicted to gain under 8 meV more (16 in r²SCAN, after its first step), so distances may be a few hundredths of an Å off its own minimum, or still the last one's. One k-point can split bonds that should be equal, by as much as 6% for a soft centre in a narrow gap, and so a splitting of that size doesn't show a real distortion. A guest's move off its site may be false too. Orbitals are Kohn–Sham ones at the supercell's one k-point, which misses the band edges, and count from that functional's own valence-band top with no correction for the cell's charge, so they aren't transition levels. The nearest atoms needn't all be bonded.", "host_band_edges_on_r²SCAN's_structure_with_the_mean_potentials_aligned": {"r²SCAN": {"valence_band_top_eV": 0.0, "conduction_band_bottom_eV": 1.92}, "HSE06": {"valence_band_top_eV": -0.27, "conduction_band_bottom_eV": 2.0}}, "host_static_permittivity_in_r²SCAN_principal_values": [10.9, 10.9, 11.0], "r²SCAN": {"moments_and_shares": "within VASP's atomic spheres", "nearest_atoms_of_the_replaced_atom_Å": {"P": [2.39, 2.39, 2.39, 2.39]}, "by_charge": {"+2": {"no_atom_moved_in_this_functional": true, "nearest_atoms_Å": {"P": [2.32, 2.33, 2.34, 2.34]}, "guest_off_its_site_Å": 0.01, "largest_move_of_a_host_atom_Å": 0.09, "the_cell's_moment_μB": 1, "moment_on_the_guest_μB": 0.78, "highest_filled_orbital": {"eV": -0.08, "percent_on_the_guest": 62}, "lowest_empty_orbital": {"eV": 0.47, "percent_on_the_guest": 57}}, "+1": {"nearest_atoms_Å": {"P": [2.37, 2.38, 2.38, 2.38]}, "guest_off_its_site_Å": 0.01, "largest_move_of_a_host_atom_Å": 0.05, "the_cell's_moment_μB": 2, "moment_on_the_guest_μB": 1.46, "highest_filled_orbital": {"eV": 0.26, "percent_on_the_guest": 54}, "lowest_empty_orbital": {"eV": 1.32, "percent_on_the_guest": 75}}, "0": {"is_settled": false, "nearest_atoms_Å": {"P": [2.36, 2.37, 2.37, 2.38]}, "guest_off_its_site_Å": 0.0, "largest_move_of_a_host_atom_Å": 0.03, "the_cell's_moment_μB": 1, "moment_on_the_guest_μB": 0.71, "highest_filled_orbital": {"eV": 1.16, "percent_on_the_guest": 78}, "lowest_empty_orbital": {"eV": 1.56, "percent_on_the_guest": 68}}, "-1": {"nearest_atoms_Å": {"P": [2.34, 2.35, 2.36, 2.37]}, "guest_off_its_site_Å": 0.0, "largest_move_of_a_host_atom_Å": 0.05, "the_cell's_moment_μB": 0, "highest_filled_orbital": {"eV": 1.41, "percent_on_the_guest": 68}, "lowest_empty_orbital": {"eV": 2.16, "percent_on_the_guest": 32}}}}, "HSE06": {"moments_and_shares": "Hirshfeld's and Voronoi's, in our DFT code", "nearest_atoms_of_the_replaced_atom_Å": {"P": [2.39, 2.39, 2.39, 2.39]}, "by_charge": {"+2": {"nearest_atoms_Å": {"P": [2.34, 2.34, 2.36, 2.36]}, "guest_off_its_site_Å": 0.01, "largest_move_of_a_host_atom_Å": 0.08, "the_cell's_moment_μB": 1, "moment_on_the_guest_μB": 0.79, "highest_filled_orbital": {"eV": -0.21, "percent_on_the_guest": 34}, "lowest_empty_orbital": {"eV": 0.89, "percent_on_the_guest": 38}}, "+1": {"nearest_atoms_Å": {"P": [2.37, 2.38, 2.38, 2.38]}, "guest_off_its_site_Å": 0.0, "largest_move_of_a_host_atom_Å": 0.04, "the_cell's_moment_μB": 2, "moment_on_the_guest_μB": 1.42, "highest_filled_orbital": {"eV": 0.18, "percent_on_the_guest": 32}, "lowest_empty_orbital": {"eV": 1.83, "percent_on_the_guest": 46}}, "0": {"nearest_atoms_Å": {"P": [2.37, 2.37, 2.37, 2.37]}, "guest_off_its_site_Å": 0.01, "largest_move_of_a_host_atom_Å": 0.03, "the_cell's_moment_μB": 1, "moment_on_the_guest_μB": 0.69, "highest_filled_orbital": {"eV": 1.05, "percent_on_the_guest": 51}, "lowest_empty_orbital": {"eV": 2.11, "percent_on_the_guest": 42}}, "-1": {"nearest_atoms_Å": {"P": [2.35, 2.35, 2.36, 2.36]}, "guest_off_its_site_Å": 0.02, "largest_move_of_a_host_atom_Å": 0.05, "the_cell's_moment_μB": 0, "highest_filled_orbital": {"eV": 1.4, "percent_on_the_guest": 45}, "lowest_empty_orbital": {"eV": 2.56, "percent_on_the_guest": 9}}}}, "DD-RSH-CAM": {"moments_and_shares": "Hirshfeld's and Voronoi's, in our DFT code", "nearest_atoms_of_the_replaced_atom_Å": {"P": [2.39, 2.39, 2.39, 2.39]}, "by_charge": {"+2": {"nearest_atoms_Å": {"P": [2.33, 2.34, 2.35, 2.35]}, "guest_off_its_site_Å": 0.01, "largest_move_of_a_host_atom_Å": 0.08, "the_cell's_moment_μB": 1, "moment_on_the_guest_μB": 0.84, "highest_filled_orbital": {"eV": -0.31, "percent_on_the_guest": 30}, "lowest_empty_orbital": {"eV": 1.04, "percent_on_the_guest": 36}}, "+1": {"no_atom_moved_in_this_functional": true, "nearest_atoms_Å": {"P": [2.37, 2.37, 2.38, 2.38]}, "guest_off_its_site_Å": 0.01, "largest_move_of_a_host_atom_Å": 0.05, "the_cell's_moment_μB": 2, "moment_on_the_guest_μB": 1.47, "highest_filled_orbital": {"eV": 0.11, "percent_on_the_guest": 28}, "lowest_empty_orbital": {"eV": 2.05, "percent_on_the_guest": 45}}, "0": {"nearest_atoms_Å": {"P": [2.37, 2.37, 2.37, 2.37]}, "guest_off_its_site_Å": 0.01, "largest_move_of_a_host_atom_Å": 0.03, "the_cell's_moment_μB": 1, "moment_on_the_guest_μB": 0.71, "highest_filled_orbital": {"eV": 1.0, "percent_on_the_guest": 51}, "lowest_empty_orbital": {"eV": 2.31, "percent_on_the_guest": 41}}, "-1": {"nearest_atoms_Å": {"P": [2.35, 2.35, 2.36, 2.36]}, "guest_off_its_site_Å": 0.02, "largest_move_of_a_host_atom_Å": 0.05, "the_cell's_moment_μB": 0, "highest_filled_orbital": {"eV": 1.34, "percent_on_the_guest": 44}, "lowest_empty_orbital": {"eV": 2.69, "percent_on_the_guest": 7}}}}}, "structure": {"host": {"relaxed_in": "r²SCAN", "relaxed_by": "our DFT code", "cell": {"a": 4.016, "c": 5.694}, "sites": [["In", "1a", 0, 0, 0], ["Al", "1c", 0.5, 0.5, 0.5], ["P", "2g", 0, 0.5, 0.2724]], "starting_structure": "a calculated one, made by putting other elements into a structure from the Materials Project or the Crystallography Open Database and relaxing it with the learned potential PET-OMat"}, "defect_in_r²SCAN": {"supercell_vectors_Å": [[-4.016, -8.033, -5.694], [4.016, -8.033, 5.694], [-8.033, 4.016, 5.694]], "the_16_nearest_atoms_from_the_guest_by_charge_Å": {"+2": [["P", 1.97, 0.02, -1.23], ["P", -1.97, 0.0, -1.24], ["P", 0.01, -1.99, 1.24], ["P", 0.0, 1.98, 1.24], ["In", -2.03, -2.0, 2.86], ["In", 2.04, 1.99, 2.87], ["In", 2.06, -2.0, 2.85], ["In", 2.0, -2.04, -2.87], ["Al", -4.05, 0.0, 0.04], ["In", -2.03, 1.99, 2.89], ["In", -1.98, 2.04, -2.89], ["Al", 0.01, 4.06, -0.04], ["In", -1.98, -2.05, -2.9], ["Al", 0.01, -4.06, -0.05], ["Al", 4.07, 0.0, 0.04], ["In", 2.01, 2.06, -2.88]], "+1": [["P", 1.99, 0.01, -1.29], ["P", -0.01, -2.01, 1.27], ["P", -2.0, 0.01, -1.29], ["P", -0.01, 2.01, 1.27], ["In", 2.04, -2.0, 2.85], ["In", 2.04, 2.0, 2.85], ["Al", 4.04, 0.0, 0.02], ["In", -2.04, -2.0, 2.86], ["Al", -4.04, 0.0, 0.02], ["In", 2.01, -2.03, -2.87], ["Al", 0.0, -4.05, -0.04], ["In", -2.04, 2.01, 2.87], ["Al", 0.0, 4.05, -0.04], ["In", -1.99, -2.04, -2.88], ["In", -2.0, 2.04, -2.88], ["In", 2.01, 2.05, -2.87]], "0, not settled": [["P", -0.01, -1.99, 1.28], ["P", 0.0, 2.0, 1.27], ["P", 2.0, 0.0, -1.27], ["P", -2.0, 0.0, -1.28], ["In", 2.01, -2.0, 2.85], ["In", 2.01, -2.02, -2.85], ["Al", 0.0, -4.03, -0.01], ["In", -2.01, 2.0, 2.86], ["In", 2.01, 2.01, 2.86], ["In", -2.02, -2.01, 2.86], ["In", 2.01, 2.02, -2.85], ["Al", -0.01, 4.03, -0.02], ["In", -2.0, -2.02, -2.86], ["In", -2.0, 2.02, -2.86], ["Al", -4.03, 0.0, 0.01], ["Al", 4.04, 0.0, 0.01]], "-1": [["P", -0.01, -1.97, 1.26], ["P", -0.01, 1.98, 1.26], ["P", 1.99, 0.01, -1.27], ["P", -1.99, 0.0, -1.29], ["In", 1.98, -2.01, 2.84], ["Al", 0.0, -4.01, 0.0], ["In", -2.0, 2.02, 2.84], ["Al", -0.01, 4.02, 0.0], ["In", 2.02, 2.0, -2.84], ["Al", 4.02, 0.0, 0.0], ["In", 1.98, 2.03, 2.84], ["In", -2.0, -2.02, 2.84], ["Al", -4.02, -0.01, -0.01], ["In", 2.03, -1.99, -2.84], ["In", -2.02, -1.99, -2.85], ["In", -2.02, 2.0, -2.85]]}}}, "notes": {"on all the methods": ["Charges from +3 to −3 were calculated, in a supercell of 48 atoms whose images lie 10.6 Å apart. There, at one mean-value k-point, away from Γ, VASP relaxed 62 defect structures with PBEsol, and then, with r²SCAN, the best at each charge that the defect held. A relaxation stops, often at its first step in the second functional, once it is predicted to gain under 4 meV more in the first or 8 meV in the second (16 after its first step), and that gain is counted. One that runs out of steps may have up to 50 meV left. The size correction (after Kumagai and Oba) uses a static permittivity of 10.9 to 11.0 by axis. Of the structures in PBEsol, 32 began from random distortions, at charges of +3, +2, +1, 0, −1 and −2. Where PBEsol left other forms near the best there, the lowest few were relaxed in r²SCAN too. Last, one in PBEsol began from the best structure of a nearby charge. That stage found no clearly lower state that is counted.", "Only the nearest neighbours are listed, so longer bonds may be left out.", "Every value leaves out spin–orbit coupling, which in r²SCAN narrows the host's gap by 0.05 eV (3%). It is strong in the 5d shell of W, so any level or spin that involves that shell is less sure.", "The host was relaxed with its symmetry kept. On a coarser k-mesh that both codes took, VASP's gap with the supercell's PAW files differs from our DFT code's in HSE06 by +0.003 eV (+0.1%), and in DD-RSH-CAM by +0.011 eV (+0.5%).", "DD-RSH-CAM's share of exact exchange comes from the electronic permittivity in r²SCAN, and wasn't made self-consistent. Fitted to the screening in the random-phase approximation on r²SCAN's bands, its inverse range is 1.22 Å⁻¹.", "The search can still miss a lower structure. In 91 settled defects of a random sample, twelve further random starting structures at each charge that they held lowered the least energy at some Fermi level by over 0.1 eV in 11, in r²SCAN's first supercell. The median of those falls was 0.4 eV (17% of the gap), and the largest 1.9 eV. Counting unstable charges too, 27 of 424 states fell by over 0.1 eV. This record's values include no such further random structures.", "To scale any error here, 0.1 eV is 4.4% of this crystal's gap in HSE06. The tests and other runs of ours that the methods' notes cite mostly used earlier builds of the programs."], "on r²SCAN": ["Aligned by the mean electrostatic potential, HSE06's valence-band top lies 0.27 eV below r²SCAN's, and its conduction-band bottom 0.08 eV above r²SCAN's, whose gap is 1.92 eV with the supercell's settings. Unless it is said below, a deep level stays put while those edges move, so its depth changes by that edge's shift.", "With r²SCAN, VASP also relaxed the states that are stable or nearly so in a larger supercell, of 96 atoms whose images lie 13.9 Å apart, and corrected them likewise. That changed their energies by +0.07 eV at +2, +0.06 eV at +1, +0.03 eV at 0 and −0.04 eV at −1. The results include those changes, while the structures and the relaxation that follows a capture are the first cell's. Any other charge takes the change of the nearest one that was repeated. Counting from the valence-band top, the first cell alone gave (+2/+1) at 0.22 eV; (+1/0) at 1.36 eV; (0/−1) at 1.88 eV.", "At a charge of +2, with one unpaired electron and 82% of the atoms' spin on one W, it has 4 P at 2.33 Å, where Al had 4 P at 2.39 Å. At a charge of +1, with two unpaired electrons and 80% of the atoms' spin on one W, it has 4 P at 2.38 Å, where Al had 4 P at 2.39 Å. At a charge of 0, with one unpaired electron and 76% of the atoms' spin on one W, it has 4 P at 2.37 Å, where Al had 4 P at 2.39 Å. At a charge of −1, it has 4 P at 2.36 Å, where Al had 4 P at 2.39 Å.", "These energies put the crystal 14 meV per atom above its competing phases of other formulas, which is within the functional's error, so it is taken as level with them, which narrows the chemical potentials' range or fixes them.", "At a charge of 0 the defect can capture a hole from the valence-band top, which frees 1.33 eV. The atoms then move, by 1.0 amu^½ Å in mass-weighted distance, and give 0.09 eV to phonons, so the emission peaks at 1.24 eV. Of that relaxation, 0.06 eV is the correction for the cell's size, mostly for the ions' polarisation beyond it. The motion and its forces are only those within the cell. They relax too little within the cell for the phonons' energy to be told from noise, but by a classical estimate the band is 0.16 eV wide at half its height at 300 K. As it came, that energy is 34 meV, for a Huang–Rhys factor of 2.7, which is only for information. The two states' parabolas cross 4.1 eV up, which is the classical barrier to capture without light. Any error in HSE06's gap passes into these energies. This isn't the light of a transition within W's own d or f shells, which wasn't calculated. With so little relaxation the barrier can't be told from noise either. In our tests of an earlier version of this method in GaN, emission peaks were 0.15 to 0.9 eV too low, or 4 to 26% of its gap.", "Where W has a partly filled d or f shell, its levels are less sure, since r²SCAN misplaces such a shell. The spin isn't settled, since in the first supercell, with three unpaired electrons the charge of 0 lies only about 0.14 eV higher than with one. That near the valence-band top, and at so high a charge, (+2/+1) may not lie in the gap at all, given the error of the correction for the cell's size.", "With the Fermi level at the valence-band top, the formation energy is 10.48 eV at a charge of −3. By these runs that charge is never stable, and in a larger cell the defect may not keep it.", "At a charge of +3, where it isn't stable, the last carriers may be the band's own, which only so small a cell holds near the defect. The level (+2/+1) lies inside r²SCAN's own valence band, and would leave the gap if it moved with that edge to HSE06's.", "The chemical potentials rest on energies at 0 K in r²SCAN, by our DFT code, of the elements, the host and any competing phases, each relaxed within its symmetry and searched for lower magnetic states in small cells. Those phases were picked from lists of known and predicted crystals by earlier calculations and learned potentials' estimates, so one may have been missed. Unmeasured cells that seem to be only the host with a little of the guest weren't counted.", "The formation energy depends only on the difference between the two chemical potentials, and other pairs may give the same."], "on HSE06": ["Our DFT code then relaxed the perfect cell and ten of the defect's structures in HSE06, on the same lattice. The perfect cell's atoms hardly moved. The valence-band top and the gap of 2.27 eV are HSE06's by our DFT code for the crystal's own cell, whose atoms were relaxed likewise, but on a k-mesh and with its symmetry kept. That hardly changed the gap.", "At each structure's end our DFT code searched for a lower electronic state, with the net spin free. The atoms were held in that search, so it can miss a state that is lower only once they have moved. For the states that count it found none more than 0.03 eV lower.", "With r²SCAN, VASP also relaxed the states that are stable or nearly so in a larger supercell, of 96 atoms whose images lie 13.9 Å apart, and corrected them likewise. That changed their energies by +0.07 eV at +2, +0.06 eV at +1, +0.03 eV at 0 and −0.04 eV at −1. HSE06 wasn't run in that cell, and its energies at those charges are given the same changes. Any other charge takes the change of the nearest one that was repeated.", "As the Fermi level rises through the gap, the defect's charge goes from +2 to +1, then 0, then −1. (+2/+1) lies 0.10 eV above the valence-band top and 2.17 eV below the conduction-band bottom. (+1/0) lies 1.28 eV above the valence-band top and 0.99 eV below the conduction-band bottom. (0/−1) lies 1.84 eV above the valence-band top and 0.43 eV below the conduction-band bottom.", "Counting from the valence-band top, the study from r²SCAN's energies, in the same gap, has (+2/+1) at 0.21 eV; (+1/0) at 1.33 eV; (0/−1) at 1.81 eV.", "At a charge of +2, with one unpaired electron and 78% of the atoms' spin on one W, it has 4 P at 2.35 Å, where Al had 4 P at 2.39 Å. At a charge of +1, with two unpaired electrons and 71% of the atoms' spin on one W, it has 4 P at 2.38 Å, where Al had 4 P at 2.39 Å. At a charge of 0, with one unpaired electron and 68% of the atoms' spin on one W, it has 4 P at 2.37 Å, where Al had 4 P at 2.39 Å. At a charge of −1, it has 4 P at 2.36 Å, where Al had 4 P at 2.39 Å.", "The defect's own relaxation in HSE06 gained 0.01 eV at +3, 0.01 eV at +2, 0.00 eV at +1, 0.00 eV at 0, 0.01 eV at −1, 0.01 eV at −2 and 0.02 eV at −3.", "At a charge of 0 the defect can capture a hole from the valence-band top, which frees 1.28 eV. The atoms then move, by 0.9 amu^½ Å in mass-weighted distance, and give 0.11 eV to phonons, so the emission peaks at 1.17 eV. Of that relaxation, 0.05 eV is the correction for the cell's size, mostly for the ions' polarisation beyond it. The motion and its forces are only those within the cell. They relax too little within the cell for the phonons' energy to be told from noise, but by a classical estimate the band is 0.18 eV wide at half its height at 300 K. As it came, that energy is 32 meV, for a Huang–Rhys factor of 3.5, which is only for information. The two states' parabolas cross 3.1 eV up, which is the classical barrier to capture without light. Any error in HSE06's gap passes into these energies. This isn't the light of a transition within W's own d or f shells, which wasn't calculated. With so little relaxation the barrier can't be told from noise either. This hybrid's light, as it's calculated here, wasn't checked against measurement.", "Where W has a partly filled d or f shell, its levels are less sure, since its starting structures and spins come from semilocal functionals, and a hybrid too can misplace such a shell. That near the valence-band top, and at so high a charge, (+2/+1) may not lie in the gap at all, given the error of the correction for the cell's size."], "on DD-RSH-CAM": ["Our DFT code then relaxed the perfect cell and ten of the defect's structures in DD-RSH-CAM, on the same lattice. The perfect cell's atoms moved by up to 0.01 Å, which gained 0.00 eV, and the defect's structures were given the same moves beforehand. The valence-band top and the gap of 2.38 eV are DD-RSH-CAM's by our DFT code for the crystal's own cell, whose atoms were relaxed likewise, but on a k-mesh and with its symmetry kept. That hardly changed the gap. DD-RSH-CAM's share of exact exchange falls from 100% at short range to 12% at long range, which is the inverse of the crystal's electronic permittivity, and is half way between at 0.4 Å.", "At each structure's end our DFT code searched for a lower electronic state, with the net spin free. The atoms were held in that search, so it can miss a state that is lower only once they have moved. For the states that count it found none more than 0.03 eV lower.", "With r²SCAN, VASP also relaxed the states that are stable or nearly so in a larger supercell, of 96 atoms whose images lie 13.9 Å apart, and corrected them likewise. That changed their energies by +0.07 eV at +2, +0.06 eV at +1, +0.03 eV at 0 and −0.04 eV at −1. DD-RSH-CAM wasn't run in that cell, and its energies at those charges are given the same changes. Any other charge takes the change of the nearest one that was repeated.", "As the Fermi level rises through the gap, the defect's charge goes from +2 to +1, then 0, then −1. (+2/+1) lies 0.12 eV above the valence-band top and 2.26 eV below the conduction-band bottom. (+1/0) lies 1.38 eV above the valence-band top and 1.00 eV below the conduction-band bottom. (0/−1) lies 1.92 eV above the valence-band top and 0.46 eV below the conduction-band bottom.", "Counting from the valence-band top, the study from r²SCAN's energies, in HSE06's gap of 2.3 eV, has (+2/+1) at 0.21 eV; (+1/0) at 1.33 eV; (0/−1) at 1.81 eV. That puts (+2/+1) 2.06 eV, (+1/0) 0.94 eV and (0/−1) 0.46 eV below HSE06's conduction-band bottom.", "At a charge of +2, with one unpaired electron and 82% of the atoms' spin on one W, it has 4 P at 2.35 Å, where Al had 4 P at 2.39 Å. At a charge of +1, with two unpaired electrons and 73% of the atoms' spin on one W, it has 4 P at 2.37 Å, where Al had 4 P at 2.39 Å. At a charge of 0, with one unpaired electron and 71% of the atoms' spin on one W, it has 4 P at 2.37 Å, where Al had 4 P at 2.39 Å. At a charge of −1, it has 4 P at 2.35 Å, where Al had 4 P at 2.39 Å.", "The defect's own relaxation in DD-RSH-CAM gained 0.01 eV at +3, 0.01 eV at +2, 0.00 eV at +1, 0.00 eV at 0, 0.01 eV at −1, 0.01 eV at −2 and 0.02 eV at −3.", "At a charge of 0 the defect can capture a hole from the valence-band top, which frees 1.38 eV. The atoms then move, by 1.1 amu^½ Å in mass-weighted distance, and give 0.11 eV to phonons, so the emission peaks at 1.26 eV. Of that relaxation, 0.05 eV is the correction for the cell's size, mostly for the ions' polarisation beyond it. The motion and its forces are only those within the cell. They relax too little within the cell for the phonons' energy to be told from noise, but by a classical estimate the band is 0.18 eV wide at half its height at 300 K. As it came, that energy is 32 meV, for a Huang–Rhys factor of 3.6, which is only for information. The two states' parabolas cross 3.5 eV up, which is the classical barrier to capture without light. Any error in DD-RSH-CAM's gap passes into these energies. This isn't the light of a transition within W's own d or f shells, which wasn't calculated. With so little relaxation the barrier can't be told from noise either. This hybrid's light, as it's calculated here, wasn't checked against measurement.", "Where W has a partly filled d or f shell, its levels are less sure, since its starting structures and spins come from semilocal functionals, and a hybrid too can misplace such a shell. That near the valence-band top, and at so high a charge, (+2/+1) may not lie in the gap at all, given the error of the correction for the cell's size."]}, "run_times": ["HSE06 single point, with a search for lower states, in our DFT code, 2 runs (48 atoms): 117 to 178 s each on 8 vCPUs (AMD EPYC, Intel Xeon).", "HSE06 relaxation, with a search for lower states, in our DFT code, 11 runs (48 atoms): 47 to 1,542 s each on 8 vCPUs (AMD EPYC, Intel Xeon).", "HSE06 band edges of the host in our DFT code, 2 runs (4 atoms): 12 to 17 s each on 16 vCPUs (Intel Xeon).", "HSE06 relaxation of the host's own cell in our DFT code (4 atoms): 10 s on 8 vCPUs (Intel Xeon).", "DD-RSH-CAM single point, with a search for lower states, in our DFT code, 2 runs (48 atoms): 170 to 187 s each on 8 vCPUs (AMD EPYC, Intel Xeon).", "DD-RSH-CAM relaxation, with a search for lower states, in our DFT code, 11 runs (48 atoms): 112 to 2,217 s each on 8 vCPUs (AMD EPYC, Intel Xeon).", "DD-RSH-CAM band edges of the host in our DFT code, 2 runs (4 atoms): 14 to 15 s each on 16 vCPUs (Intel Xeon).", "DD-RSH-CAM relaxation of the host's own cell in our DFT code (4 atoms): 28 s on 8 vCPUs (Intel Xeon).", "HSE06 single point of a reference in our DFT code, 2 runs (1 atoms): 9 to 14 s each on 8 vCPUs (AMD EPYC).", "r²SCAN single point, with a search for lower states, in our DFT code, 5 runs (48 atoms): 45 to 193 s each on 8 vCPUs (AMD EPYC, Intel Xeon).", "r²SCAN single point of a reference in our DFT code, 2 runs (1 atoms): 7 s each on 8 vCPUs (AMD EPYC, Intel Xeon).", "G₀W₀ of the host in our DFT code (4 atoms): 7 s on 16 vCPUs (AMD EPYC).", "G₀W₀ of a doped supercell in our DFT code (48 atoms): 73 s on 16 vCPUs (Intel Xeon)."]}